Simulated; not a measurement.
{"formula": "K3Ce3HfS8", "space_group": "R-3m", "property": "effective masses", "method": {"name": "r²SCAN+rVV10 without spin–orbit coupling or phonons, as the bare bands' conductivity masses, averaged over each edge's carriers at 300 K", "program": "The DFT code and BoltzTraP2 26.3.1", "known_error": "We have no test on magnets or on bands as narrow as its holes', whose masses depend strongly on the functional, and whose real carriers often hop as small polarons."}, "notes": ["A carrier's mass is the harmonic mean over directions.", "The distance to the next band is the least at one k-point, among the states within 0.1 eV of the edge.", "The masses are averaged over magnetic domains.", "A density-of-states mass is that of one band with both spins which would hold as many carriers.", "The moments are held in their order, which a real crystal may have lost at 300 K. Another order, even of nearly the same energy, can halve or double a heavy mass.", "Values are capped at 50 mₑ. A heavier mass is only rough, and the interpolation's noise can make it far too light.", "Coordinates of k are in the reciprocal axes of the conventional cell.", "The remaining notes are on the crystal's structure and ground state.", "r²SCAN leaves the 4f electron of trivalent Ce at the Fermi level, which can make an insulator a metal. A partly filled 4f shell has several states in r²SCAN, and a calculation can end in one that is up to 0.1 eV per atom above the lowest.", "Beside the open 4f shell of trivalent Ce, Eu or Yb, the gap in r²SCAN+rVV10 usually opens at the 4f levels, and was 4 to 8 times too narrow in our tests on five oxides.", "r²SCAN+rVV10 can choose the wrong magnetic order, or give one to a crystal that really has none."], "caution": "Some of these results are doubtful; see the notes after them.", "structure": {"cell": {"a": 8.198, "c": 22.058}, "sites": [["K", "9d", 0.5, 0, 0.5], ["Ce", "9e", 0.5, 0, 0], ["Hf", "3a", 0, 0, 0], ["S", "6c", 0, 0, 0.2629], ["S", "18h", 0.1515, 0.8485, 0.0652]], "relaxed_in": "r²SCAN+rVV10", "starting_structure": "a calculated one from the Alexandria database"}, "values": {"electron_mass_mₑ": 0.84, "electron_masses_by_direction_mₑ": {"in the ab plane": 0.65, "along c": 2.0}, "electron_density_of_states_mass_mₑ": 0.62, "effective_density_of_conduction_states_at_300_K_per_cm3": 1.2e+19, "conduction_bottom_at": "Γ", "distance_to_the_next_conduction_band_of_its_spin_eV": 0.29, "distance_to_the_conduction_bottom_of_the_other_spin_eV": 0.04, "hole_mass_mₑ": "over 50", "hole_masses_by_direction_mₑ": {"in the ab plane": 46, "along c": "over 50"}, "hole_density_of_states_mass_mₑ": 17, "effective_density_of_valence_states_at_300_K_per_cm3": 1.8e+21, "valence_top_at": "zone-boundary point k = (0, 0, 1.5)", "distance_to_the_next_valence_band_of_its_spin_eV": 0.0, "distance_to_the_valence_top_of_the_other_spin_eV": 0.03}, "ground_state": {"method": "r²SCAN+rVV10", "program": "dft", "energy_above_hull_meV_per_atom": 23, "magnetic_order": "ferrimagnetic", "kind_of_order_is_decided_in_this_method": false}, "notes_on_the_results": {"notes": ["The valence band comes within 0.02 eV of its top at Γ too.", "Holes, whose edge lies at the zone-boundary point k = (0, 0, 1.5): 46.2 mₑ in the ab plane and 1400 along c, with a harmonic mean of 68. Their band comes within 0.02 eV of that edge at Γ, where the gap counts as direct. Their density-of-states mass, that of one band with both spins which would hold as many carriers as all their valleys do, is 17.4 mₑ. At the edge's own wavevector, the next band of its spin lies 0.08 eV lower. Among the states within 0.1 eV of the edge, that vertical distance falls to zero. The other spin's edge lies about 0.03 eV lower.", "The gap of these bands, 0.55 eV, is well under HSE06's, 2.69, so their edges may be other states than the real ones, or have other shapes.", "The conduction band may be cerium's 4f, which r²SCAN misplaces.", "The remaining notes are on the crystal's structure and ground state.", "The magnetic order is undecided, since the states that were compared may fill their orbitals differently."]}, "run_times": {"this_property": ["r²SCAN+rVV10 single point with band energies, 5 runs (15 atoms, 98 k-points, spin-polarised): from 2.7 min (bands at 39 k-points) to 5.1 min (bands at 320 k-points) on 16 vCPUs (Intel Xeon), summing to 18 min.", "BoltzTraP2, band interpolation and Boltzmann transport (15 atoms, 10 bands, 252 irreducible k-points): 5 s on 4 vCPUs (Intel Xeon).", "Together these used 4.9 vCPU-hours."]}}